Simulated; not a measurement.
{"formula": "AgIn3P2Te2", "space_group": "P-4m2", "property": "point defect", "of": {"defect": "Ni on In's site", "site": ["In", "1d", 0, 0, 0.5]}, "method": {"name": "r²SCAN+rVV10 supercell at one k-point, searched from several starting structures in PBEsol, corrected for its size, and set against HSE06's band edges", "program": "VASP 6.6.1, with our DFT code for the band edges and the permittivity, and pydefect 0.10.1 for the correction", "known_error": "Twenty-nine levels of Ti to Cu, nearly all in tetrahedral semiconductors, were 0.2 eV from measured ones on average, but both in gaps of over 3.5 eV were 0.8 too high; formation energies were 0.5 eV off for Schottky and Frenkel pairs, nearly all in halides, and a like calculation of neutral oxygen vacancies was 0.8 eV off. Those tests were made without one rule that is used here: a carrier that lies mostly on two atoms is counted as deep, however far they are from the defect."}, "notes": ["Charges from +1 to −3 were calculated, in a supercell of 48 atoms whose images lie 9.6 Å apart. There, at one mean-value k-point, away from Γ, VASP relaxed 24 defect structures with PBEsol, and then, with r²SCAN+rVV10, the best at each charge that the defect held. A relaxation stops, often at its first step in the second functional, once it is predicted to gain under 4 meV more in the first or 8 meV in the second, and that gain is counted. One that runs out of steps may have up to 50 meV left. The size correction (after Kumagai and Oba) uses a static permittivity of 11.1 to 11.6 by axis, from our DFT code's perturbation theory with r²SCAN. That functional gives this crystal a direct gap of only 0.35 eV, so the permittivity is a rough one, from a coarse k-mesh that avoids the points of high symmetry. Of two sites it is on the one that is lowest at a charge of −1, by 0.01 eV in PBEsol. Its other charges were started only there, and on another site its levels may differ.", "Only the nearest neighbours are listed, so longer bonds may be left out.", "The remaining notes are on the crystal's structure and ground state.", "The ground state's two gaps alone don't show whether spin–orbit coupling has inverted the bands.", "r²SCAN+rVV10 puts Cu's and Ag's filled d levels too high, so such a compound's gap is typically 0.6 to 1.1 eV too narrow, and can close.", "With spin–orbit coupling a gap in r²SCAN+rVV10 is usually too narrow, unless the bands are inverted, so it needn't be nearer the real one than the gap without."], "caution": "Some of these results are doubtful; see the notes after them.", "structure": {"cell": {"a": 4.301, "c": 12.629}, "sites": [["Ag", "1a", 0, 0, 0], ["In", "1d", 0, 0, 0.5], ["In", "2f", 0.5, 0.5, 0.2755], ["P", "2g", 0, 0.5, 0.3877], ["Te", "2g", 0, 0.5, 0.8642]], "relaxed_in": "r²SCAN+rVV10", "starting_structure": "a calculated one, made by putting other elements into a structure from the Materials Project or the Crystallography Open Database and relaxing it with the learned potential PET-OMat"}, "values": {"host_band_gap_eV": 0.72, "stable_charges": [0, -1], "further_charges_may_be_stable": true, "transition_levels": [{"charges": "0/-1", "above_valence_band_eV": null, "below_conduction_band_eV": null}], "formation_energy_with_fermi_level_at_valence_band_top_eV": {"0": null, "-1": 2.06, "-2": 2.86, "-3": 4.16}, "formation_energy_with_fermi_level_in_mid_gap_eV": 1.7, "growth_for_these_energies": {"favours_the_defect": "most", "chemical_potentials_from_elements_at_0_K_eV": {"Ni": -0.84, "In": -0.45}, "in_equilibrium_with": ["the phases into which the crystal would decompose, in its place", "elemental Ag", "solid InP from the Materials Project", "solid AgInTe₂ from the Materials Project", "solid InTe (structure by analogy)", "solid NiP₂ from the Materials Project"]}, "unpaired_electrons": {"-1": 2}}, "ground_state": {"method": "r²SCAN+rVV10", "program": "our DFT code", "energy_above_hull_meV_per_atom": 25, "magnetic_order": "none"}, "notes_on_the_results": {"notes": ["Aligned by the mean electrostatic potential, HSE06's valence-band top lies 0.27 eV below r²SCAN+rVV10's, and its conduction-band bottom 0.14 eV above r²SCAN+rVV10's, whose gap is 0.32 eV with the supercell's settings. These values leave out spin–orbit coupling, which narrows the ground state's gap by 0.12 eV. Unless it is said below, a deep level stays put while those edges move, so its depth changes by that edge's shift.", "The level (0/−1) isn't given: a further hole may well be held like the one before it, but this method can't show how deeply. It isn't known whether the defect can turn positive.", "At a charge of −1, with two unpaired electrons and 70% of the atoms' spin on one Ni, it has 4 P at 2.28 to 2.33 Å, where In had 4 P at 2.58 Å.", "These energies put the crystal 25 meV per atom above its competing phases of other formulas, which is within the functional's error, so it is taken as level with them, which narrows the chemical potentials' range or fixes them.", "Where Ni has a partly filled d or f shell, its levels are less sure, since r²SCAN misplaces such a shell. For the charge of −1, one hole has 62% of its orbital on two atoms, led by the defect's own Ni. So it is counted as deep, and isn't moved with the valence-band top. Its level is fairly near that band, though, and it may really follow part of that move.", "These numbers aren't settled, and are only for information. With the Fermi level at the valence-band top, the formation energy came out at 2.02 eV or less at a charge of 0. A bound isn't a run's energy, but that of the next charge with a weakly bound carrier added."]}, "run_times": {"this_property": ["Our DFT code, r²SCAN single point, 2 runs (8 atoms): 6 s (36 k-points) and 9 s (144 k-points) on 4 vCPUs (AMD EPYC 9R45).", "Our DFT code, r²SCAN single point with band energies, 4 runs (8 atoms): from 10 s (100 k-points, bands at 3 k-points) to 29 s (100 k-points, bands at 78 k-points) on 4 vCPUs (Intel Xeon), summing to 65 s.", "Our DFT code, HSE06 single point with band energies (8 atoms, 147 k-points, bands at 4 k-points): 2.3 min on 16 vCPUs (AMD EPYC).", "Our DFT code, HSE06 single point (8 atoms, 147 k-points): 84 s on 16 vCPUs (Intel Xeon).", "Our DFT code, r²SCAN DFPT permittivity and Born charges with their ground state (8 atoms, 36 k-points): 3.2 min on 4 vCPUs (Intel Xeon 6975P-C).", "Our DFT code, r²SCAN DFPT Γ-point phonons with their ground state (8 atoms, 36 k-points): 26 min on 4 vCPUs (Intel Xeon Platinum 8375C).", "pydefect, finite-size charge corrections, 23 runs: 2 s each on 4 vCPUs, summing to 46 s.", "Its runs, timed or not, include those on the perfect crystal, and any on an element, but not those behind its hull of competing phases."]}}